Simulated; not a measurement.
{"formula": "YMg7Ni5", "space_group": "Imm2", "property": "electric field gradients and quadrupole couplings", "method": {"name": "r²SCAN", "program": "our DFT code", "known_error": "In our tests on 74 crystals, 83 quadrupole couplings of various elements lay typically 10% from the measured ones, and within 25% four times in five, though small ones can be far off."}, "notes": ["The gradients are for atoms at rest. Vzz is the tensor's principal value of largest size. A coupling is the size of eQVzz/h, for the isotope's tabulated quadrupole moment Q (Stone, IAEA, INDC(NDS)-0833, 2021). A site's number counts its element's sites in the structure's order."], "caution": "Some of these results are doubtful; see the notes after them.", "structure": {"cell": {"a": 5.269, "b": 8.972, "c": 9.057}, "sites": [["Y", "2a", 0, 0, 0], ["Mg", "2a", 0, 0, 0.3137], ["Mg", "2a", 0, 0, 0.6402], ["Mg", "2b", 0, 0.5, 0.2158], ["Mg", "4d", 0, 0.2966, 0.4524], ["Mg", "4d", 0, 0.3382, 0.9272], ["Ni", "2b", 0, 0.5, 0.6718], ["Ni", "8e", 0.241, 0.2376, 0.1895]], "relaxed_in": "r²SCAN", "starting_structure": "a calculated one from the Alexandria database"}, "values": {"sites": {"Y": {"Vzz_1e21_V_per_m2": -2.33, "asymmetry": 0.71}, "Mg1": {"Vzz_1e21_V_per_m2": 1.58, "asymmetry": 0.68, "Vzz_axis": "along c (along its bonds to Mg and Y)", "isotope": "25Mg", "quadrupole_coupling_size_MHz": 7.62, "highest_NQR_line_MHz": 2.13}, "Mg2": {"Vzz_1e21_V_per_m2": -1.28, "asymmetry": 0.94, "Vzz_axis": "along b", "isotope": "25Mg", "quadrupole_coupling_size_MHz": 6.15, "highest_NQR_line_MHz": 1.64}, "Mg3": {"Vzz_1e21_V_per_m2": -2.05, "asymmetry": 0.87, "Vzz_axis": "along b", "isotope": "25Mg", "quadrupole_coupling_size_MHz": 9.84, "highest_NQR_line_MHz": 2.66}, "Mg4": {"Vzz_1e21_V_per_m2": -1.98, "asymmetry": 0.64, "Vzz_axis": "at 36° to its shortest bond (to Ni)", "isotope": "25Mg", "quadrupole_coupling_size_MHz": 9.52, "highest_NQR_line_MHz": 2.67}, "Mg5": {"Vzz_1e21_V_per_m2": -1.76, "asymmetry": 0.57, "Vzz_axis": "at 39° to its shortest bond (to Ni)", "isotope": "25Mg", "quadrupole_coupling_size_MHz": 8.47, "highest_NQR_line_MHz": 2.4}, "Ni1": {"Vzz_1e21_V_per_m2": -2.02, "asymmetry": 0.51, "isotope": "61Ni", "quadrupole_coupling_size_MHz": 7.91, "highest_NQR_line_MHz": 4.12}, "Ni2": {"Vzz_1e21_V_per_m2": -3.54, "asymmetry": 0.14, "isotope": "61Ni", "quadrupole_coupling_size_MHz": 13.9, "highest_NQR_line_MHz": 6.95}}}, "ground_state": {"method": "r²SCAN", "program": "our DFT code", "energy_above_hull_meV_per_atom": 78, "magnetic_order": "none"}, "notes_on_the_results": {"notes": ["The gradient at Ni1 and Ni2 is less sure than the known error says. In our repeats of gradients over 0.3 × 10²¹ V/m² that passed our other checks, our DFT code's and VASP's sizes differed by over a quarter at 17 of 48 sites of Ni and 12 of 44 of Ir, against 4% of all others.", "At Y, Ni1 and Ni2, a coarser mesh of k-points may change the gradient by up to a quarter, or by 0.04 × 10²¹ V/m² where it is small.", "Where the asymmetry is near 1, Vzz's sign and axis say little."]}, "run_times": {"this_property": ["Our DFT code, r²SCAN single point with electric field gradients, 2 runs (13 atoms): 21 s (864 k-points) and 27 s (500 k-points) on 16 vCPUs."]}}